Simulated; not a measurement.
{"formula": "HfRh3B", "space_group": "Pm-3m", "property": "surface energy and work function", "of": {"face": "(1 1 1)", "termination": "half a plane of B, with HfRh3 at 1.18 Å beneath it as cut"}, "method": {"name": "r²SCAN on a slab", "program": "dft", "known_error": "In our r²SCAN tests, work functions were 0.2 eV too low on average and up to 0.7 (37 faces of 16 crystals), and five elements' mean surface energies within 21% of measurement; compounds' are untested."}, "notes": ["The surface stress is rough: in our test on one face of a metal, it went from 0.8 to 1.9 N/m with the mesh and the thickness.", "The cut leaves half of one plane on each side, and a face that ends in a whole plane can have very different values.", "The cut breaks 20.6 Hf–Rh (2.90 Å), 20.6 Rh–Rh (2.90 Å) and 10.3 Rh–B (2.05 Å) bonds per nm², for the two new faces together.", "The slab is bare and stoichiometric. A learned potential (PET-OMat) chose its cut and starting positions, from which r²SCAN relaxed it. A reconstruction may have been missed, and no other thickness was tried.", "The values leave out spin–orbit coupling."], "caution": "The crystal's structure or ground state is in some doubt; see the notes after the results.", "values": {"surface_energy_J_per_m2": 2.24, "work_function_eV": 5.04, "tensile_surface_stress_averaged_over_directions_N_per_m": 2.2, "outer_atoms_move_out_from_slab_middle_A": {"B": -0.04}}, "structure": {"cell": {"a": 4.096}, "sites": [["Hf", "1a", 0, 0, 0], ["Rh", "3c", 0, 0.5, 0.5], ["B", "1b", 0.5, 0.5, 0.5]], "relaxed_in": "r²SCAN", "starting_structure": "a calculated one from the Materials Project", "slab": {"atoms": 60, "thickness_A": 14.2, "surface_cell": {"a": 5.79, "b": 10.03, "gamma": 90.0}}}, "ground_state": {"method": "r²SCAN", "program": "dft", "energy_above_hull_meV_per_atom": 43, "magnetic_order": "none"}, "notes_on_the_results": {"notes": ["Another cut of this face gives 2.34 J/m², as the mean of its two sides.", "The remaining notes are on the crystal's structure and ground state.", "The ground state's bands, in r²SCAN, touch or overlap only slightly, and that functional can close a real gap."]}, "run_times": {"this_property": ["The learned potential PET-OMat, first guess at the structure, which DFT may not use (5 atoms): 7 s on 4 vCPUs (AMD EPYC).", "The learned potential PET-OMat, screening and relaxations of candidate slabs, 3 runs (at most 112 atoms): from 32 s (1 face) to 3.0 min (7 faces) on 16 vCPUs, summing to 4.2 min.", "r²SCAN relaxation in a fixed cell (20 atoms, 81 k-points, cell with vacuum, 5 steps): 43 s on 4 vCPUs (Intel Xeon).", "r²SCAN relaxation in a fixed cell (40 atoms, 45 k-points, cell with vacuum, 5 steps): 5 s on one H100 GPU.", "r²SCAN relaxation in a fixed cell, 4 runs (cell with vacuum): from 28 s (25 atoms, 63 k-points, 5 steps) to 81 s (60 atoms, 28 k-points, 6 steps) on 16 vCPUs (AMD EPYC), summing to 3.7 min.", "r²SCAN single point, 7 runs: from 19 s (5 atoms, 3,136 k-points) to 9.4 min (10 atoms, 1,680 k-points) on 4 vCPUs, summing to 13 min.", "r²SCAN single point, 5 runs (cell with vacuum): from 36 s (30 atoms, 100 k-points) to 1.9 min (60 atoms, 60 k-points) on 16 vCPUs, summing to 6.7 min.", "Together these used 4.8 vCPU-hours and 5 s of an H100.", "These runs were for 6 cuts of its faces together."]}}